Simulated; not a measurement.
{"formula": "SnB4O7", "space_group": "Pmn2_1", "property": "point defect", "of": {"defect": "Sn vacancy"}, "method": {"name": "HSE06 supercell at one k-point, with the atoms held where r²SCAN left them after a search in PBEsol, and corrected for its size", "program": "VASP 6.6.1, with our DFT code for the band gap and the permittivities, and pydefect 0.10.1 for the correction", "known_error": "This sort of defect wasn't checked systematically, but donors' levels deeper than 0.1 eV were 0.3 eV from measured ones on average, and anion vacancies' 0.5 eV; it binds localised holes less deeply than our study in r²SCAN, by up to 2 eV in the widest gaps."}, "notes": ["Charges from +2 to −2 were calculated, in a supercell of 120 atoms whose images lie 9.6 Å apart. There, at one mean-value k-point, away from Γ, VASP relaxed 31 defect structures with PBEsol, and then, with r²SCAN, the best at each charge that the defect held. A relaxation stops, often at its first step in the second functional, once it is predicted to gain under 4 meV more in the first or 8 meV in the second, and that gain is counted. One that runs out of steps may have up to 50 meV left. The size correction (after Kumagai and Oba) uses a static permittivity of 13 to 27 by axis.", "At a charge of 0 or above, the vacancy's holes can bond the anions around it in many ways. So further starting structures brought those anions together, or moved one towards the empty site. The most promising new structures, if any, were also relaxed in r²SCAN, and count where it finds them clearly lower. A still lower one isn't ruled out.", "The remaining notes are on the crystal's structure and ground state.", "The measured crystal that matches it was made under high pressure, and may be only metastable at normal pressure.", "The gap in r²SCAN is typically 20 to 30% too narrow, by our tests."], "caution": "Some of these results are doubtful; see the notes after them.", "values": {"host_band_gap_eV": 4.79, "stable_charges": [0, -1, -2], "further_charges_may_be_stable": true, "transition_levels": [{"charges": "0/-1", "above_valence_band_eV": null, "below_conduction_band_eV": null}, {"charges": "-1/-2", "above_valence_band_eV": 0.66, "below_conduction_band_eV": 4.14}]}, "structure": {"cell": {"a": 10.872, "b": 4.451, "c": 4.237}, "sites": [["Sn", "2a", 0, 0.1705, 0], ["B", "4b", 0.1227, 0.6721, 0.445], ["B", "4b", 0.2489, 0.8238, 0.9143], ["O", "2a", 0, 0.768, 0.3361], ["O", "4b", 0.1382, 0.7273, 0.7744], ["O", "4b", 0.143, 0.3591, 0.3645], ["O", "4b", 0.2189, 0.8713, 0.2684]], "relaxed_in": "r²SCAN", "starting_structure": "a measured one from the Crystallography Open Database"}, "ground_state": {"method": "r²SCAN", "program": "our DFT code", "energy_above_hull_meV_per_atom": 0, "magnetic_order": "none"}, "notes_on_the_results": {"notes": ["VASP then ran HSE06 on two of the defect's structures and on the perfect cell, with the atoms held. Those are the states that were stable in r²SCAN or might become so, and the hybrid hasn't tested any other charge. The valence-band top is the perfect cell's highest level, moved by r²SCAN's step from its k-point to the true top, and the gap of 4.8 eV is HSE06's by our DFT code. These values leave out spin–orbit coupling, which narrows the ground state's gap by 0.05 eV.", "As the Fermi level rises through the gap, the defect's charge goes from 0 to −1, then −2. (0/−1) isn't settled: at a charge of 0, a further hole may well be held like the one before it, but this method can't show by how much. (−1/−2) lies 0.66 eV above the valence-band top and 4.14 eV below the conduction-band bottom. It isn't known whether the defect can turn positive.", "Counting from the valence-band top, the study from r²SCAN's energies, in the same gap, has (0/−1) not settled; (−1/−2) at 1.23 eV. That study's energy at a charge of −1 isn't plain r²SCAN's, whose self-interaction tends to spread a carrier. The trapped hole's energy is taken from its orbital, as calculated in the same structure without that carrier.", "At a charge of −2, its 5 nearest O (at first 2.29 to 2.66 Å away) move about 0.05 Å outwards. At a charge of −1, with one unpaired electron and 49% of the atoms' spin on one Sn, its 5 nearest O (at first 2.29 to 2.66 Å away) move about 0.05 Å outwards.", "With self-interaction taken out, the study in r²SCAN traps a hole 1.23 eV from the valence-band top, at a charge of −1. Methods can differ by half an eV or more on such a carrier, even on one structure.", "HSE06 often makes so wide a gap too narrow, by a few tenths of an eV or, in the widest, by over 2 eV, so levels may lie further from one edge or both than is given, and one just inside the true gap may be missed."]}, "run_times": {"this_property": ["Our DFT code, r²SCAN single point (24 atoms, 60 k-points): 15 s on 4 vCPUs (AMD EPYC).", "Our DFT code, HSE06 single point with band energies (24 atoms, 36 k-points, bands at 1 k-point): 51 s on 16 vCPUs (AMD EPYC).", "Our DFT code, r²SCAN single point with band energies (24 atoms, 147 k-points, bands at 4 k-points): 25 s on 4 vCPUs (AMD EPYC).", "Our DFT code, r²SCAN DFPT Γ-point phonons, permittivity and Born charges with their ground state (24 atoms, 60 k-points, further k-points of its own for the field's response): 56 s on 16 vCPUs (AMD EPYC).", "pydefect, finite-size charge corrections, 34 runs: 2 to 8 s each on 4 vCPUs, summing to 1.8 min.", "Its runs, timed or not, include those on the perfect crystal, and the semilocal search for the defect's structures."]}}